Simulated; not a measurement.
{"material": "amorphous SiO₂/largely crystalline HfO₂ with an oxide layer of 50% Al and 50% Ce, at 10.9×10¹⁴ cations/cm²", "family": "thinner and thicker dipole layers between amorphous silica and largely crystalline hafnia", "design": {"dopant": "Al", "codopant": "Ce", "share": 50, "cations": 12}, "added_cations_1e14_per_cm2": {"Al": 5.44, "Ce": 5.44}, "method": "Learned potentials made this structure. NEP89 quenched the two films, and PET-MAD relaxed them, and then, with every mass set to 25 u, melted the middle of the stack at 5000 K, held it at 3200 K for 4.5 ps, cooled it to 1400 K in 9 ps and then to 100 K, and relaxed it. r²SCAN at 500 eV (PAW, Γ point, dipole correction) then relaxed it for up to 12 steps, towards 0.12 eV/Å. Atoms tagged 0 stayed where the potentials put them, and those tagged 2 moved as one body. The undoped stacks' and crystalline oxides' values were calculated beforehand in the DFT code, with the same PAW files. A threshold shift is the vacuum step of a blank, which is the same stack with a layer of HfO₂, less this stack's. The blank's layer has as many cations as this one. What HSE06 adds to the blank is taken from a blank with eight. No cell was tested for whether bonds still join the silica to the hafnia.", "check_against_measurements": "At this dose the method failed its check. With La, Al and Y, mean shifts from the blank were 0.37 V off, where predicting no shift gives 0.29, though the three came out in the measured order. From the stack with no layer, which wasn't the check's zero, they were 0.20 V off. The measured values were interpolated or scaled from other doses, and the other elements and quantities are unchecked at this one. Measured with Al alone, in other stacks: +40 mV for each 10¹⁴/cm² (Suarez-Segovia et al., IEEE Electron Device Letters), and +0.12 V for 0.56 nm of its oxide (Zheng et al., IEEE Transactions on Electron Devices, 2022). No measured shift was compared for Ce.", "limits": "There is no silicon channel, gate metal or fixed charge, and the layer was put at the interface by hand. The potentials have no explicit long-range electrostatics. PET-MAD's energies favour large dipoles more than r²SCAN's do, so it probably exaggerates differences between layers. The slab's free faces can set its gap. The melt's height is fixed by an assumed volume for each oxide, which the added thickness mostly repeats.", "note": "This is one small glass. Its step scatters from glass to glass by 0.6 to 1.2 V, depending on the layer, so only the mean of many is a prediction. A state's shares are as the DFT code divides it among the atoms, and another division would give other shares.", "zero_of_the_shifts": "The blank only adds HfO₂ to HfO₂, which should shift nothing, yet its vacuum step lies 0.41 ± 0.05 V from that of the stack with no layer, for an unknown cause. So the zero of these shifts is unsure by about that much, and those from the blank were mostly more negative than the measured ones.", "threshold_shift_of_all_cells_V": {"mean": -0.475, "standard_error": 0.065, "cells": 122, "mean_from_the_stack_with_no_layer": -0.058}, "r2SCAN": {"vacuum_step_hafnia_less_silica_eV": -1.224, "slab_gap_eV": 1.762, "highest_filled_state_shares": {"O": 0.95, "Si": 0.0, "Hf": 0.05, "Al": 0.0, "Ce": 0.0}, "lowest_empty_state_shares": {"O": 0.03, "Si": 0.0, "Hf": 0.0, "Al": 0.0, "Ce": 0.96}, "threshold_shift_V": -0.723, "largest_force_left_eV_per_angstrom": 0.118, "dopants": {"Al": {"effective_coordination_number": 4.57, "oxygen_bond_angstrom": 1.823, "share_of_its_oxygens_on_Si": 0.29, "share_of_its_oxygens_on_Hf": 0.38}, "Ce": {"effective_coordination_number": 4.29, "oxygen_bond_angstrom": 2.181, "share_of_its_oxygens_on_Si": 0.33, "share_of_its_oxygens_on_Hf": 0.19}}, "Si_O_Si_bridges": 42, "oxygens_on_one_Si": 12, "O_O_bonds": 0}, "structure_from_the_learned_potentials": {"cell_angstrom": [10.5, 10.5, 30.0], "elements": "O O O O O Si O Si O O O O Si O Si O Si O Si O O O O Si O Si Si Si O Si O O O Si O Si Si O Si Si O O Si O O Si O Si O O O O O O O Si Si O O O O Si O O O O O O Si O O Si O O O O Hf O Hf Hf Hf Hf O O O O O O O Hf O O O O O O Hf O Hf Hf O O O O O O Hf O O O O Hf O Hf O O O Hf O Hf O O O O Hf O O O O O Hf Hf Hf O O Hf Hf O O Hf O Hf Hf Hf O O Al O O Ce O O O O O O Al Al O Ce O Ce Ce O Ce Al Al Al Ce O O O O O O O O", "tags": "111010001010100110011111111010010001111111010010001100111010000001000010112111222221212221211121221211112122112121212222221122122212111112112112111111111111111111111111111111111", "positions_angstrom": [[3.492, 1.986, 9.754], [2.222, 7.634, 9.77], [5.346, 8.249, 9.982], [7.817, 4.798, 7.915], [8.099, 3.898, 12.143], [1.522, 1.25, 6.164], [5.402, 3.393, 7.658], [4.64, 0.647, 6.296], [9.438, 0.376, 14.846], [2.52, 8.545, 5.344], [4.208, 4.635, 9.694], [1.077, 5.396, 6.645], [4.957, 1.313, 9.435], [9.558, 6.74, 7.876], [8.636, 4.002, 6.759], [9.596, 1.168, 9.539], [1.889, 4.616, 12.598], [3.071, 0.876, 6.05], [10.462, 2.067, 8.518], [6.076, 7.072, 17.342], [9.22, 6.309, 12.534], [7.503, 6.909, 9.27], [3.494, 8.548, 11.805], [9.305, 4.889, 11.756], [9.466, 1.721, 12.18], [10.271, 7.263, 13.328], [4.342, 9.318, 10.635], [1.106, 8.886, 6.062], [0.976, 7.704, 12.297], [4.436, 5.568, 5.663], [0.708, 10.421, 5.602], [2.537, 3.332, 11.756], [4.964, 9.688, 5.662], [10.241, 6.297, 6.457], [1.336, 2.779, 5.559], [8.482, 9.259, 12.29], [2.306, 7.455, 11.395], [9.629, 9.82, 11.287], [7.14, 1.373, 16.478], [10.193, 0.823, 11.072], [2.637, 5.879, 11.768], [9.36, 5.176, 10.136], [2.011, 4.146, 6.191], [0.925, 2.966, 9.57], [1.316, 8.785, 7.688], [4.153, 4.334, 8.143], [5.196, 0.202, 10.73], [5.995, 3.208, 6.134], [0.04, 7.7, 5.679], [4.352, 5.691, 7.284], [0.289, 4.39, 12.347], [9.312, 8.584, 13.537], [7.597, 3.036, 6.028], [9.241, 5.176, 5.79], [3.241, 9.909, 9.552], [2.094, 2.331, 10.51], [6.621, 7.397, 10.498], [9.753, 3.099, 7.5], [7.531, 8.338, 11.421], [5.626, 4.54, 5.269], [3.855, 8.33, 7.583], [4.02, 8.399, 5.954], [4.667, 7.1, 5.217], [5.421, 1.825, 5.53], [1.115, 1.322, 7.71], [6.195, 2.255, 9.895], [2.792, 3.655, 7.544], [5.012, 0.698, 7.88], [2.661, 8.774, 8.606], [3.067, 4.83, 5.149], [5.667, 5.033, 13.717], [8.626, 5.834, 8.845], [5.802, 0.355, 21.216], [4.333, 3.076, 19.106], [2.344, 2.075, 24.849], [4.137, 5.753, 19.308], [4.087, 9.523, 20.683], [0.578, 8.155, 19.073], [7.593, 8.472, 24.422], [2.342, 5.886, 23.327], [0.593, 8.474, 24.425], [0.593, 3.222, 24.424], [7.594, 6.999, 23.034], [9.349, 8.328, 20.925], [0.592, 9.724, 22.84], [5.834, 3.102, 21.102], [0.594, 1.751, 23.035], [5.844, 7.328, 24.848], [0.594, 4.474, 22.842], [5.873, 6.875, 19.409], [9.341, 9.766, 24.796], [0.634, 5.632, 19.241], [2.349, 5.613, 21.164], [0.275, 6.778, 14.753], [9.342, 2.075, 24.848], [0.6, 0.42, 19.046], [4.094, 8.472, 24.426], [7.592, 1.75, 23.034], [5.883, 1.7, 19.629], [5.842, 5.886, 23.326], [0.513, 2.95, 18.799], [2.289, 0.371, 21.124], [5.834, 5.628, 21.199], [9.076, 9.088, 16.551], [2.343, 7.326, 24.851], [7.351, 7.787, 15.283], [5.842, 0.637, 23.324], [9.343, 7.326, 24.85], [9.376, 0.38, 21.073], [4.048, 6.829, 15.238], [4.091, 4.472, 22.843], [0.586, 9.491, 20.65], [7.592, 9.723, 22.839], [2.318, 6.898, 19.368], [4.091, 9.722, 22.841], [2.332, 3.096, 20.767], [2.34, 9.767, 24.799], [2.342, 0.637, 23.325], [0.593, 7.0, 23.035], [9.343, 0.638, 23.323], [5.843, 2.076, 24.849], [5.842, 4.518, 24.801], [4.08, 0.502, 19.263], [9.392, 5.608, 21.169], [7.593, 3.222, 24.425], [4.093, 1.75, 23.036], [4.077, 8.283, 18.948], [4.093, 6.999, 23.038], [7.591, 4.473, 22.842], [2.34, 4.517, 24.802], [7.602, 4.264, 20.762], [9.343, 5.887, 23.326], [7.64, 9.463, 20.687], [6.814, 10.362, 16.005], [1.216, 4.82, 16.482], [2.349, 1.628, 19.42], [4.134, 4.339, 20.748], [9.342, 4.516, 24.798], [7.314, 2.314, 15.139], [9.19, 1.684, 19.352], [5.843, 9.768, 24.798], [0.598, 4.258, 20.695], [9.418, 6.852, 19.432], [4.093, 3.222, 24.426], [8.624, 1.497, 17.272], [2.582, 6.814, 17.287], [1.166, 3.196, 17.128], [2.408, 4.732, 14.092], [0.481, 2.124, 15.941], [0.198, 10.411, 16.56], [9.119, 4.526, 15.356], [7.529, 10.234, 13.164], [7.766, 8.19, 18.912], [4.246, 4.434, 16.355], [7.532, 2.909, 19.253], [7.574, 5.688, 19.355], [7.876, 7.833, 17.074], [8.066, 9.544, 14.974], [9.193, 6.552, 17.313], [3.86, 8.404, 16.683], [9.419, 3.092, 20.852], [6.152, 5.823, 15.396], [9.351, 2.605, 14.562], [2.68, 2.302, 17.411], [7.096, 1.775, 11.871], [2.855, 5.467, 15.765], [4.326, 3.003, 17.321], [10.188, 5.741, 16.062], [4.956, 4.483, 11.692], [6.104, 6.153, 11.346], [7.504, 0.393, 19.315], [1.321, 0.99, 11.097], [5.44, 2.56, 12.574], [2.371, 8.36, 20.856], [5.808, 1.947, 17.328], [5.872, 8.365, 20.791], [2.212, 9.63, 16.344]]}, "structure_after_r2SCAN": {"cell_angstrom": [10.5, 10.5, 30.0], "elements": "O O O O O Si O Si O O O O Si O Si O Si O Si O O O O Si O Si Si Si O Si O O O Si O Si Si O Si Si O O Si O O Si O Si O O O O O O O Si Si O O O O Si O O O O O O Si O O Si O O O O Hf O Hf Hf Hf Hf O O O O O O O Hf O O O O O O Hf O Hf Hf O O O O O O Hf O O O O Hf O Hf O O O Hf O Hf O O O O Hf O O O O O Hf Hf Hf O O Hf Hf O O Hf O Hf Hf Hf O O Al O O Ce O O O O O O Al Al O Ce O Ce Ce O Ce Al Al Al Ce O O O O O O O O", "tags": "111010001010100110011111111010010001111111010010001100111010000001000010112111222221212221211121221211112122112121212222221122122212111112112112111111111111111111111111111111111", "positions_angstrom": [[3.467, 1.948, 9.798], [2.221, 7.623, 9.724], [5.283, 8.187, 9.924], [7.817, 4.798, 7.915], [8.094, 3.939, 12.246], [1.522, 1.25, 6.164], [5.402, 3.393, 7.658], [4.64, 0.647, 6.296], [9.478, 0.475, 14.601], [2.52, 8.545, 5.344], [4.125, 4.622, 9.692], [1.077, 5.396, 6.645], [4.946, 1.294, 9.451], [9.558, 6.74, 7.876], [8.636, 4.002, 6.759], [9.548, 1.156, 9.452], [1.812, 4.632, 12.542], [3.071, 0.876, 6.05], [10.462, 2.067, 8.518], [6.104, 7.223, 17.07], [9.208, 6.401, 12.41], [7.531, 6.942, 9.254], [3.493, 8.511, 11.789], [9.249, 4.923, 11.751], [9.352, 1.723, 12.06], [10.242, 7.38, 13.185], [4.338, 9.286, 10.614], [1.106, 8.886, 6.062], [0.934, 7.849, 12.17], [4.436, 5.568, 5.663], [0.708, 10.421, 5.602], [2.421, 3.314, 11.747], [4.964, 9.688, 5.662], [10.241, 6.297, 6.457], [1.336, 2.779, 5.559], [8.368, 9.275, 12.166], [2.266, 7.485, 11.336], [9.474, 9.812, 11.122], [7.12, 1.534, 16.113], [10.087, 0.805, 10.981], [2.483, 5.888, 11.666], [9.327, 5.129, 10.13], [2.011, 4.146, 6.191], [0.901, 2.962, 9.572], [1.316, 8.785, 7.688], [4.153, 4.334, 8.143], [5.2, 0.156, 10.724], [5.995, 3.208, 6.134], [0.04, 7.7, 5.679], [4.352, 5.691, 7.284], [0.207, 4.403, 12.406], [9.276, 8.679, 13.401], [7.597, 3.036, 6.028], [9.241, 5.176, 5.79], [3.221, 9.905, 9.564], [2.045, 2.283, 10.507], [6.56, 7.341, 10.444], [9.753, 3.099, 7.5], [7.362, 8.301, 11.447], [5.626, 4.54, 5.269], [3.855, 8.33, 7.583], [4.02, 8.399, 5.954], [4.667, 7.1, 5.217], [5.421, 1.825, 5.53], [1.115, 1.322, 7.71], [6.168, 2.239, 9.94], [2.792, 3.655, 7.544], [5.012, 0.698, 7.88], [2.661, 8.774, 8.606], [3.067, 4.83, 5.149], [5.664, 4.988, 13.61], [8.626, 5.834, 8.845], [5.856, 0.538, 20.849], [4.334, 3.217, 18.779], [2.385, 2.25, 24.493], [4.166, 5.918, 18.971], [4.13, 9.699, 20.334], [0.616, 8.332, 18.731], [7.635, 8.648, 24.066], [2.383, 6.062, 22.971], [0.634, 8.649, 24.069], [0.635, 3.398, 24.068], [7.635, 7.175, 22.678], [9.39, 8.522, 20.597], [0.634, 9.9, 22.484], [5.864, 3.276, 20.747], [0.635, 1.926, 22.678], [5.885, 7.503, 24.492], [0.635, 4.649, 22.486], [5.895, 7.05, 19.133], [9.382, 9.942, 24.44], [0.666, 5.81, 18.902], [2.381, 5.793, 20.807], [0.296, 6.893, 14.584], [9.383, 2.25, 24.492], [0.649, 0.582, 18.66], [4.135, 8.648, 24.069], [7.633, 1.925, 22.678], [5.922, 1.876, 19.276], [5.884, 6.061, 22.97], [0.557, 3.108, 18.47], [2.325, 0.552, 20.764], [5.861, 5.798, 20.856], [9.081, 9.252, 16.348], [2.384, 7.501, 24.494], [7.364, 7.933, 15.052], [5.883, 0.812, 22.968], [9.384, 7.501, 24.494], [9.414, 0.572, 20.692], [4.155, 6.977, 14.944], [4.132, 4.648, 22.487], [0.621, 9.678, 20.293], [7.634, 9.899, 22.482], [2.353, 7.073, 19.034], [4.132, 9.898, 22.485], [2.365, 3.271, 20.432], [2.382, 9.943, 24.442], [2.383, 0.813, 22.969], [0.634, 7.176, 22.679], [9.384, 0.813, 22.967], [5.884, 2.252, 24.493], [5.883, 4.693, 24.444], [4.124, 0.661, 18.902], [9.434, 5.778, 20.827], [7.634, 3.397, 24.069], [4.134, 1.926, 22.679], [4.132, 8.45, 18.614], [4.134, 7.174, 22.682], [7.632, 4.648, 22.485], [2.381, 4.692, 24.445], [7.633, 4.432, 20.414], [9.384, 6.062, 22.97], [7.674, 9.663, 20.337], [6.799, 10.485, 15.788], [1.224, 4.957, 16.24], [2.398, 1.799, 19.09], [4.156, 4.506, 20.404], [9.384, 4.691, 24.442], [7.261, 2.312, 14.659], [9.217, 1.884, 18.982], [5.885, 9.943, 24.442], [0.634, 4.431, 20.352], [9.458, 7.034, 19.141], [4.134, 3.397, 24.07], [8.595, 1.783, 16.849], [2.634, 6.987, 16.936], [1.212, 3.319, 16.812], [2.484, 4.809, 13.962], [0.528, 2.22, 15.661], [0.288, 10.495, 16.245], [9.07, 4.657, 15.193], [7.454, 10.276, 13.045], [7.767, 8.365, 18.63], [4.281, 4.646, 16.154], [7.559, 3.093, 18.897], [7.605, 5.87, 19.036], [7.884, 7.985, 16.826], [8.09, 9.678, 14.79], [9.191, 6.715, 17.048], [3.979, 8.593, 16.352], [9.446, 3.267, 20.485], [6.214, 5.948, 15.192], [9.382, 2.744, 14.353], [2.722, 2.434, 17.058], [6.954, 1.856, 12.005], [2.897, 5.672, 15.583], [4.338, 3.157, 17.001], [10.185, 5.846, 15.864], [4.761, 4.526, 11.721], [6.094, 6.04, 11.224], [7.548, 0.576, 18.928], [1.226, 0.954, 11.068], [5.193, 2.552, 12.514], [2.412, 8.542, 20.502], [5.828, 2.157, 16.958], [5.901, 8.551, 20.49], [2.308, 9.777, 15.988]]}, "run_times": ["melt and quench of 2 cells with the learned potential PET-MAD, 64 runs (177 atoms): 2,208 to 4,843 s each on 4 vCPUs (AMD EPYC, Intel Xeon).", "r²SCAN relaxation, 127 runs (177 atoms): 506 to 12,526 s each on 16 vCPUs (AMD EPYC, Intel Xeon).", "HSE06 single point, 4 runs (177 atoms): 598 to 713 s each on 16 vCPUs (AMD EPYC).", "r²SCAN relaxation, with no result as it passed its time limit: 21,604 s on 16 vCPUs (AMD EPYC)."]}